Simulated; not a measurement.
{"formula": "NaH3Se2O6", "space_group": "P2_1/c", "property": "orbital make-up of the electronic states", "method": {"name": "r²SCAN, with Löwdin's projections of the states", "program": "our DFT code", "known_error": "In our tests on 61 crystals, our DFT code and VASP agreed within 0.05 eV on a centre and 1 point on a share nine times in ten, but another choice of orbitals often changes a share by 10 to 60% of itself, and typically moves a centre by 0.1 eV, or by 0.3 for an early metal's d and 0.7 for a metal's p."}, "notes": ["Our DFT code projects the states on free atoms' orbitals, made orthogonal by Löwdin's method, and our own script averages over energy, so counts and shares are approximate.", "A shell's centre is the mean energy of the middle 80% of its filled states, over all its element's atoms, and its marks are the means around their 10% and 90% points. Its count includes its share of the bonds, so a formally empty shell has one too.", "Energies are from the valence-band top, and states are counted down to −12 eV. A shell may have gaps between its marks, so its centre is a mean and needn't be a level. Weight in a distant band can pull a mark far out, and the centre too.", "The shares of the highest filled and the lowest empty state are means over any states that are degenerate with them. Those within 0.3 eV can differ, since a flatter band nearby can outweigh that state.", "The rest of the states lies in shells that aren't named, such as most elements' outer s, or in no orbital, as between the atoms. Most metals' empty p shells aren't projected on, so their neighbours' counts and shares take in part of that weight.", "These states are calculated without spin–orbit coupling, which would split Se 4p.", "The remaining notes are on the crystal's structure and ground state.", "The gap in r²SCAN is typically 20 to 30% too narrow, by our tests."], "caution": "Some of these results are doubtful; see the notes after them.", "values": {"filled_shells": {"H 1s": {"electrons_per_atom": 0.4, "centre_eV": -6.85, "lower_mark_eV": -11.1, "upper_mark_eV": -3.0}, "Se 4p": {"electrons_per_atom": 2.2, "centre_eV": -4.58, "lower_mark_eV": -7.2, "upper_mark_eV": -1.2}, "O 2p": {"electrons_per_atom": 4.9, "centre_eV": -2.7, "lower_mark_eV": -6.9, "upper_mark_eV": -0.5}}, "shares_within_0.3_eV_of_the_valence_band_top_percent": {"O 2p": 78, "Se 4p": 11, "H 1s": 1, "the rest": 11}, "shares_within_0.3_eV_of_the_conduction_band_bottom_percent": {"Se 4p": 56, "O 2p": 24, "H 1s": 3, "the rest": 16}, "shares_of_the_highest_filled_state_percent": {"O 2p": 77, "Se 4p": 11, "the rest": 12}, "shares_of_the_lowest_empty_state_percent": {"Se 4p": 57, "O 2p": 23, "H 1s": 3, "the rest": 18}}, "structure": {"cell": {"a": 5.804, "b": 4.853, "c": 11.564, "beta": 118.19}, "sites": [["Na", "2a", 0, 0, 0], ["H", "2b", 0.5, 0, 0], ["H", "4e", 0.2774, 0.0424, 0.6653], ["Se", "4e", 0.3274, 0.6195, 0.832], ["O", "4e", 0.1463, 0.7089, 0.1936], ["O", "4e", 0.332, 0.6741, 0.4531], ["O", "4e", 0.3519, 0.2099, 0.6415]], "relaxed_in": "r²SCAN", "starting_structure": "a calculated one from the Materials Cloud three-dimensional crystals database, as copied in the data set Massive Atomic Diversity"}, "ground_state": {"method": "r²SCAN", "program": "our DFT code", "energy_above_hull_meV_per_atom": 0, "magnetic_order": "none"}, "notes_on_the_results": {"notes": ["What a shell has below the lowest energy that is counted, as in the 2s bands of N, O and F, is left out, so its count can be short. That limit may run through a band here, so the marks and centres of H 1s may depend on it."]}, "run_times": {"this_property": ["Our DFT code, r²SCAN single point with density of states (24 atoms, 75 k-points, 720-point k-mesh for the density of states): 33 s on 16 vCPUs (AMD EPYC)."]}}